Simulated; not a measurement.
{"step": "W(OH)F4* → WOF4* + H*", "face": "W(110)", "about": "Part of a network of reactions for the thermal atomic layer deposition of W on itself. The slab was cut from the crystal at rev-vdW-DF2's lattice (a = 3.172 Å), and is 6.7 Å thick, with its lowest 50% of atoms held. In rev-vdW-DF2's tests of this slab with Cl, CO and an adatom, a finer k-mesh than the energies' moved an energy of adsorption by up to 0.04 eV (2.1%), a wider cell (where the site was the same) by 0.010 eV (0.5%), and more held layers by 0.02 eV (0.8%), where the percentages are of those energies' mean size.", "method": "Plane-wave PAW DFT in our DFT code. rev-vdW-DF2 made the structures and vibrations, from starts that learned potentials proposed, and r²SCAN+rVV10, optB88-vdW and RPBE are single points on those structures. optB88-vdW is close kin to rev-vdW-DF2, so their agreement shows little, and RPBE has no dispersion, so it binds large fragments too weakly. A star marks what is adsorbed. Each fragment is alone in its cell on a clean face, where a film that grows is crowded and rough. Energies are electronic, with no zero-point energy unless they say so. The slab is W64, with its lowest 32 atoms held, in a cell of 1.14 nm² by 25 Å, with a dipole correction. Its k-mesh is 3×3 for structures and 3×3 for energies, which are extrapolated from a Gaussian smearing of 0.2 eV. Each energy had a search for lower electronic states. rev-vdW-DF2's also tested for a magnet, and the other methods have spin only where it found one. Wavenumbers are with the slab held still, so by the reduced mass the stretch of a bond to one of its atoms is too low, by up to about half where that atom is much the lighter. Reactants and products are each at their lowest found, and apart, from runs that aren't among those timed here. For a metal complex that any cycle doses, a whole silane, H2, O2, O3 and N2O, that is only among the forms in which it lands from the gas. Atoms count as bonded within 1.22 times the sum of their covalent radii plus 0.1 Å, and hollows of different stacking aren't told apart.", "search": "The learned potential PET-MAD began 18 scans and 40 guesses with the bonds half made, and refined the lowest, which it also tried at 24 other places. Another learned potential climbed from 32 copies of the lowest tops. DFT tried 2 of the lowest paths, and a lower one may exist. Moves between sites and conformers are taken to be faster than the step. One calculator jumped between all these structures, which is the likely cause of any warning on its trajectory's energy.", "known_errors": ["Against 15 barriers of small molecules on Ru, Rh, Ir and NiAl, derived from measurements (three are those of functionals that match molecular beams, one of them RPBE), the mean absolute error was 0.41 eV (46% of the mean size) in rev-vdW-DF2, 0.50 (55%) in r²SCAN+rVV10, 0.35 (39%) in optB88-vdW and 0.16 (18%) in RPBE. On average rev-vdW-DF2 put the 7 from the gas 0.56 eV (77%) too low, the 5 splittings on the surface 0.29 eV (31%) too low and the 3 recombinations 0.28 eV (22%) too high. In rev-vdW-DF2, 29 differences between them of over 0.2 eV (0.87 on average) were 58% off, and 86% had the right sign. So rev-vdW-DF2 missed our pass mark (0.2 eV and 25%, with differences under 50% off and 85% right in sign). RPBE met it. Trends between faces are barely tested. No measured case had a halogen, a precursor or a large ligand, or was on Mo or a silicide.", "In all 26 whole reactions that were checked against tabulated enthalpies (of metal halides, carbonyls and RuO₄), all four methods put the way from the gaseous precursor to the film too far uphill, by a mean 1.6 to 1.9 eV a molecule (47% to 57% of the mean size). Their spread doesn't show this error, and how it's shared among the steps is unknown.", "A random 162 steps were searched again on PET-MAD alone, about three times as hard and from another seed. In rev-vdW-DF2 its top was over 0.1 eV lower (about 14% of a typical barrier) in 24, and that much higher in 11. Only 10 of the lower ones were converged saddles that lead to the products, and those were at most 0.5 eV lower.", "As a test of the program alone, VASP made r²SCAN+rVV10 single points on the same structures for 1099 steps of smaller fragments without spin. Its barriers differed from our DFT code's by a mean 0.004 eV (0.6% of their mean size), and by at most 0.03."], "outcome": "The top is a saddle that was converged on DFT's forces, with a negative curvature along its mode. DFT relaxations from its two sides gave the structures before and after it. Those could stop at 0.05 eV/Å, so either may be a shelf and no true minimum.", "top_above_the_reactants_eV": {"rev-vdW-DF2": 0.67, "r²SCAN+rVV10": 0.72, "optB88-vdW": 0.73, "RPBE": 0.66, "range": "0.07 eV, 10% of their mean size (0.06 eV without RPBE)"}, "reaction_energy_eV": {"rev-vdW-DF2": -0.82, "r²SCAN+rVV10": -0.88, "optB88-vdW": -0.82, "RPBE": -0.85, "range": "0.06 eV, 7% of their mean size (0.06 eV without RPBE)", "signs": "agree"}, "rates": {"about": "By transition-state theory, at kT/h over the highest in free energy of the top and the two sides, with no tunnelling, diffusion or count of equivalent paths. Where two fragments meet, a constant is per site, and is to be multiplied by both coverages. The adsorbate's atoms vibrate harmonically on a rigid slab, with imaginary modes and those under 50 cm⁻¹ raised to that, which understates the entropy of what is loosely bound.", "°C": [200, 300, 400], "forward": {"rev-vdW-DF2_zero_point_change_to_the_top_eV": -0.17, "rev-vdW-DF2_prefactor_over_the_top_at_300_°C_per_s": "3.5e+12", "log10_rate_constant_per_s": {"rev-vdW-DF2": [7.2, 8.1, 8.8], "r²SCAN+rVV10": [6.6, 7.7, 8.4], "optB88-vdW": [6.6, 7.6, 8.4], "RPBE": [7.3, 8.3, 8.9], "range": [0.7, 0.7, 0.5], "range_without_RPBE": [0.6, 0.5, 0.4]}}, "backward": {"rev-vdW-DF2_zero_point_change_to_the_top_eV": -0.07, "rev-vdW-DF2_prefactor_over_the_top_at_300_°C_per_s": "1.5e+13", "log10_rate_constant_per_s": {"rev-vdW-DF2": [-2.0, 0.7, 2.6], "r²SCAN+rVV10": [-3.2, -0.3, 1.8], "optB88-vdW": [-2.6, 0.2, 2.2], "RPBE": [-2.2, 0.5, 2.5], "range": [1.2, 1.0, 0.8], "range_without_RPBE": [1.2, 1.0, 0.8]}}}, "in_rev-vdW-DF2": {"apart": {"W(OH)F4*": "W to 4 W; F to 1 W (×3); O to 1 W", "WOF4*": "W to 4 W; F to 1 W (×3); O to 1 W", "H*": "H to 3 W"}, "along_the_path": {"before": {"eV_against_the_top_on_the_structures_mesh": -0.58, "parting_O6–H7_Å": 0.98, "bonded": "W to 4 W; F to 1 W (×3); O to 1 W"}, "top": {"eV_against_the_top_on_the_structures_mesh": 0.0, "parting_O6–H7_Å": 1.22, "bonded": "W to 4 W; F to 1 W (×3); O to 1 W; H to 1 W"}, "after": {"eV_against_the_top_on_the_structures_mesh": -1.4, "parting_O6–H7_Å": 3.56, "bonded": "W to 4 W; F to 1 W (×3); O to 1 W; H to 3 W"}}, "at_the_top": {"bonds_to_the_slab_Å": {"W1–W(s)": [2.65, 2.72, 2.98, 3.0], "F2–W(s)": [2.18], "F3–W(s)": [2.19], "F5–W(s)": [2.18], "O6–W(s)": [2.19], "H7–W(s)": [2.02]}, "own_bonds_Å": {"W1–F2": 2.01, "W1–F3": 2.04, "W1–F4": 1.92, "W1–F5": 2.02, "W1–O6": 1.91, "O6–H7": 1.22}, "bader_charge_e": -1.4, "bader_charges_e": {"W1": 2.05, "F2": -0.67, "F3": -0.68, "F4": -0.62, "F5": -0.68, "O6": -1.0, "H7": 0.2}, "work_function_eV": {"clean": 5.02, "with_it": 5.84}, "d_band_centre_of_the_bonded_atoms_when_clean_eV": 0.0, "largest_move_of_a_slab_atom_Å": 0.12, "wavenumbers_cm-1": "1319i 64 80 104 134 137 155 159 179 221 294 305 324 363 459 461 467 507 591 639 1189", "structure_Å": "W1 0.00 0.00 2.13; F2 -1.59 1.22 2.28; F3 1.19 1.66 2.22; F4 0.05 0.09 4.05; F5 1.70 -1.08 2.28; O6 -1.10 -1.56 2.19; H7 -2.06 -1.94 1.56; W(s) -0.91 -1.32 0.02; W(s) -1.74 1.33 0.10; W(s) 1.85 -1.20 0.11; W(s) 1.02 1.43 0.06"}}, "run_times": ["a search for a fragment's poses with the learned potential PET-MAD (71 atoms): 488 s on 16 vCPUs (AMD EPYC).", "a search for a step's saddles with the learned potential PET-MAD (71 atoms): 973 s on 16 vCPUs (Intel Xeon).", "rev-vdW-DF2 search for a saddle and its ends in our DFT code, with the learned potential PET-MAD choosing the steps (71 atoms): 2,359 s on 16 vCPUs (AMD EPYC).", "rev-vdW-DF2 relaxation of a slab in our DFT code (64 atoms): 78 s on 16 vCPUs (Intel Xeon).", "rev-vdW-DF2 single point on a slab in our DFT code, with a search for lower electronic states, 3 runs (64 to 71 atoms): 122 to 676 s each on 16 vCPUs (AMD EPYC, Intel Xeon).", "r²SCAN+rVV10 single point on a slab in our DFT code, with a search for lower electronic states, 2 runs (64 to 71 atoms): 151 to 258 s each on 16 vCPUs (AMD EPYC, Intel Xeon).", "optB88-vdW single point on a slab in our DFT code, with a search for lower electronic states, 2 runs (64 to 71 atoms): 45 to 54 s each on 16 vCPUs (AMD EPYC).", "RPBE single point on a slab in our DFT code, with a search for lower electronic states, 2 runs (64 to 71 atoms): 29 to 60 s each on 16 vCPUs (AMD EPYC).", "searches for saddles and their ends with a learned potential, and not DFT (71 atoms): 16 s on one shared H100.", "rev-vdW-DF2 force constants of an adsorbate by finite differences in our DFT code, 2 runs (71 atoms): 761 to 1,437 s each on 16 vCPUs (AMD EPYC, Intel Xeon)."]}